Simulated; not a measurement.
{"series": "Capture at the levels of C_O–F_i in monoclinic HfO₂", "what_changes": "the charge", "about": "These values are gathered from the members' own records, and the series may have further members that aren't given here. A pair of members is compared in the methods that have both. The methods disagree on it if two put it in opposite orders, each by more than any stated margin, and it's otherwise too close to tell if one is within that margin. Signs are counted likewise. A percentage is null where the mean size is within the margin. Agreement between methods doesn't show that they're right.", "quantities": [{"quantity": "the level above the valence band, in eV", "methods_and_checks": ["DFT, in supercells of 120 to 224 sites, with the screened hybrid HSE06, r²SCAN with 1/ε∞ of exact exchange (DD-r²SCAN), the middle-range hybrid HISS and plain r²SCAN. Each has its own band edges and its own curves, along the line between the two charges' minima. A small v is a vacancy. HSE06's levels passed their lab check, missing 55 measured ones, mostly in Si, Ge and GaN, by 0.13 eV on average (10% of the gap), while HISS's and r²SCAN's failed it. HSE06's differences within a host missed by 0.14 eV, nearly their own mean size, its only three in oxides were about 0.4 eV too shallow, and no gate oxide or silicon nitride was checked."], "members": [{"member": "(+1/0)", "note": "It lies on site 2 of O's 2 kinds (3 Hf at a mean 2.08 Å in the crystal). Its own record has further notes. In C_O–F_i(+1), C has left its site. In C_O–F_i(0), C has left its site. The search for starts, in HSE06 or r²SCAN, met a state well under its own lowest C_O–F_i(+1), at this charge or another, in which the host had rearranged further or another defect had formed. That state wasn't taken as a start. The search for starts, in HSE06 or r²SCAN, met a state well under its own lowest C_O–F_i(0), at this charge or another, in which the host had rearranged further or another defect had formed. That state wasn't taken as a start.", "HSE06": 3.21, "DD-r²SCAN": 3.73, "HISS": 3.88, "r²SCAN": 2.46}, {"member": "(-2/-3)", "note": "It lies on site 1 of O's 2 kinds (4 Hf at a mean 2.20 Å in the crystal). -2 is never the stable charge. Its own record has further notes.", "HSE06": 3.15, "DD-r²SCAN": 3.69, "HISS": 3.85, "r²SCAN": 2.43}], "agreement": {"margin": 0.03, "all methods": {"on_each_member's_sign": {"disagree": 0}, "on_each_pair's_order": {"agree": 0, "disagree": 0}}, "DD-r²SCAN against HSE06": {"on_each_member's_sign": {"disagree": 0}, "on_each_pair's_order": {"disagree": 0}, "mean_difference": 0.53, "mean_absolute_difference_as_percent_of_the_mean_size": 16.7, "mean_absolute_difference_in_changes_between_members_as_percent_of_their_mean_size": 33.3}, "HISS against HSE06": {"on_each_member's_sign": {"disagree": 0}, "on_each_pair's_order": {"agree": 0, "disagree": 0}, "mean_difference": 0.685, "mean_absolute_difference_as_percent_of_the_mean_size": 21.5, "mean_absolute_difference_in_changes_between_members_as_percent_of_their_mean_size": 50.0}, "r²SCAN against HSE06": {"on_each_member's_sign": {"disagree": 0}, "on_each_pair's_order": {"agree": 0, "disagree": 0}, "mean_difference": -0.735, "mean_absolute_difference_as_percent_of_the_mean_size": 23.1, "mean_absolute_difference_in_changes_between_members_as_percent_of_their_mean_size": 50.0}}}, {"quantity": "the mean of the two charges' relaxation energies, in eV", "methods_and_checks": ["DFT, in supercells of 120 to 224 sites, with the screened hybrid HSE06, r²SCAN with 1/ε∞ of exact exchange (DD-r²SCAN), the middle-range hybrid HISS and plain r²SCAN. Each has its own band edges and its own curves, along the line between the two charges' minima. A small v is a vacancy. These missed their lab check: 20 in HSE06, mostly in GaN, were too large by 0.17 eV on average (53% of their mean), as an offset and not a factor, though changes within a host were good to 28%."], "members": [{"member": "(+1/0)", "note": "It lies on site 2 of O's 2 kinds (3 Hf at a mean 2.08 Å in the crystal). Its own record has further notes. In C_O–F_i(+1), C has left its site. In C_O–F_i(0), C has left its site.", "HISS": 1.48, "r²SCAN": 1.27}, {"member": "(-2/-3)", "note": "It lies on site 1 of O's 2 kinds (4 Hf at a mean 2.20 Å in the crystal). -2 is never the stable charge. Its own record has further notes.", "HSE06": 0.99, "DD-r²SCAN": 1.02, "HISS": 1.06, "r²SCAN": 0.93}]}, {"quantity": "the classical barrier to capturing an electron, in eV, where the level is in the gap and the curves give one under 2.5", "methods_and_checks": ["DFT, in supercells of 120 to 224 sites, with the screened hybrid HSE06, r²SCAN with 1/ε∞ of exact exchange (DD-r²SCAN), the middle-range hybrid HISS and plain r²SCAN. Each has its own band edges and its own curves, along the line between the two charges' minima. A small v is a vacancy. These missed their lab check: half of 16 in HSE06 were 0.12 to 2.3 eV where the measured activation energy is under 0.09, so a high one doesn't show that the real capture is slow."], "members": [{"member": "(+1/0)", "note": "It lies on site 2 of O's 2 kinds (3 Hf at a mean 2.08 Å in the crystal). Its own record has further notes. In C_O–F_i(+1), C has left its site. In C_O–F_i(0), C has left its site."}, {"member": "(-2/-3)", "note": "It lies on site 1 of O's 2 kinds (4 Hf at a mean 2.20 Å in the crystal). -2 is never the stable charge. Its own record has further notes."}]}, {"quantity": "the classical barrier to capturing a hole, in eV, where the level is in the gap and the curves give one under 2.5", "methods_and_checks": ["DFT, in supercells of 120 to 224 sites, with the screened hybrid HSE06, r²SCAN with 1/ε∞ of exact exchange (DD-r²SCAN), the middle-range hybrid HISS and plain r²SCAN. Each has its own band edges and its own curves, along the line between the two charges' minima. A small v is a vacancy. These missed their lab check: half of 16 in HSE06 were 0.12 to 2.3 eV where the measured activation energy is under 0.09, so a high one doesn't show that the real capture is slow."], "members": [{"member": "(+1/0)", "note": "It lies on site 2 of O's 2 kinds (3 Hf at a mean 2.08 Å in the crystal). Its own record has further notes. In C_O–F_i(+1), C has left its site. In C_O–F_i(0), C has left its site."}, {"member": "(-2/-3)", "note": "It lies on site 1 of O's 2 kinds (4 Hf at a mean 2.20 Å in the crystal). -2 is never the stable charge. Its own record has further notes. HSE06's, DD-r²SCAN's, HISS's and r²SCAN's rest on an extended curve."}]}]}